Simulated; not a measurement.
{"formula": "BaPdPtO6", "space_group": "P312", "property": "electric field gradients and quadrupole couplings", "method": {"name": "r²SCAN", "program": "dft", "known_error": "In our tests on 74 crystals, none a known magnet or with a U, 83 quadrupole couplings lay typically 10% from the measured ones, but small ones can be far off, and in four salts with nearly degenerate d orbitals Fe's Mössbauer splittings were mostly 1.6 to 3 times too large."}, "notes": ["The gradients are for atoms at rest. Vzz is the tensor's principal value of largest size. A coupling is the size of eQVzz/h, for the isotope's tabulated quadrupole moment Q (Stone, IAEA, INDC(NDS)-0833, 2021).", "Spin–orbit coupling is left out, which can move the gradients at and beside Pt. In our tests it moved some heavy elements' by next to nothing, and Bi's in Bi₂Se₃ by over half.", "The gradients are those of the magnetic state, whose order, uneven filling of the orbitals or slight distortion can give a site a gradient or an asymmetry that the structure's symmetry forbids. Where it makes a site's atoms differ, the largest is given. An NQR line leaves out the hyperfine field of that order, which would split it.", "The remaining notes are on the crystal's structure and ground state.", "With spin–orbit coupling a gap in r²SCAN is usually too narrow, so it needn't be nearer the real one than the gap without.", "The magnetic orders were compared without spin–orbit coupling, which is strong on Pt, and can change which is lowest.", "r²SCAN can choose the wrong magnetic order, or give one to a crystal that really has none."], "caution": "Some of these results are doubtful; see the notes after them.", "structure": {"cell": {"a": 5.233, "c": 5.756}, "sites": [["Ba", "1a", 0, 0, 0], ["Pd", "1d", "1/3", "2/3", 0.5], ["Pt", "1f", "2/3", "1/3", 0.5], ["O", "6l", 0.3798, 0.0034, 0.6896]], "relaxed_in": "r²SCAN", "starting_structure": "a calculated one from the Alexandria database"}, "values": {"sites": {"Ba": {"Vzz_1e21_V_per_m2": -9.91, "asymmetry": 0.0, "isotope": "137Ba", "quadrupole_coupling_size_MHz": 56.6, "highest_NQR_line_MHz": 28.3}, "Pd": {"Vzz_1e21_V_per_m2": null}, "Pt": {"Vzz_1e21_V_per_m2": null}, "O": {"Vzz_1e21_V_per_m2": -10.3, "asymmetry": 0.56, "Vzz_axis": "at 85° to its shortest bond (to Pt)", "isotope": "17O", "quadrupole_coupling_size_MHz": 6.35, "highest_NQR_line_MHz": 1.81}}}, "ground_state": {"method": "r²SCAN", "program": "dft", "energy_above_hull_meV_per_atom": 85, "magnetic_order": "antiferromagnetic"}, "notes_on_the_results": {"notes": ["In 10²¹ V/m², Vzz comes out as −1.77 (asymmetry 0.00) at Pd and −17.3 (asymmetry 0.00) at Pt. That isn't given as a value, since it's what is left of large parts that cancel, on which our codes have disagreed.", "By Löwdin's projections, O's p orbital along the axis of Vzz holds 1.77 electrons, and the two across it 1.53 each on average. These counts move charge from anions to cations, so they compare only between sites with like neighbours, and to about 0.03 electron. In our tests such counts followed large changes of a gradient, but not always those of about 10%.", "The remaining notes are on the crystal's structure and ground state.", "Without a U, the gap in r²SCAN of a compound with moments on an open d shell can be several times too narrow."]}, "run_times": {"this_property": ["r²SCAN single point with electric field gradients (18 atoms, 196 k-points, spin-polarised): 19 s on 16 vCPUs (AMD EPYC).", "r²SCAN single point (18 atoms, 196 k-points, spin-polarised): 23 s on 16 vCPUs (AMD EPYC).", "Together these used 11 vCPU-minutes."]}}